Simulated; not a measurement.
{"formula": "Y2AsSe", "space_group": "R-3m", "property": "Bader charges", "method": {"name": "r²SCAN, with Bader's analysis of the density", "program": "our DFT code", "known_error": "In our tests on over 100 crystals, our DFT code's and VASP's mean charges of an element differed by 0.01 e in the median, and by about 0.3 e at most, in perchlorates, where our DFT code's match a calculation with all the electrons."}, "notes": ["A Bader charge is not an oxidation state: in a salt it's usually smaller, and in an alloy it also counts how the atoms share the space.", "Our own script averages the atoms' charges, and gives any maximum of the density on a bond between two like atoms of a non-metal or metalloid to those atoms.", "Electrons between the atoms, as in an electride, count as an atom's unless the density has a maximum there."], "values": {"mean_charges_e": {"Y": 1.77, "As": -1.99, "Se": -1.55}, "mean_basin_volumes_Å3": {"Y": 15.9, "As": 33.1, "Se": 32.7}}, "structure": {"cell": {"a": 4.094, "c": 20.141}, "sites": [["Y", "6c", 0, 0, 0.2543], ["As", "3a", 0, 0, 0], ["Se", "3b", 0, 0, 0.5]], "relaxed_in": "r²SCAN", "starting_structure": "a calculated one from the Alexandria database"}, "ground_state": {"method": "r²SCAN", "program": "our DFT code", "energy_above_hull_meV_per_atom": 0, "magnetic_order": "none"}, "run_times": {"this_property": ["Our DFT code, r²SCAN single point with Bader charges (4 atoms, 2,048 k-points): 20 s on 4 vCPUs (AMD EPYC)."]}}